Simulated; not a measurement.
{"material": "Na(110) on Sr-ended SrHfO₃(010) (orthorhombic perovskite structure)", "family": "metal films on oxides and halides", "design": {"metal": "Na(110)", "substrate": "SrHfO3(010):Sr"}, "interface": "Na(110) on Sr-ended SrHfO₃(010) (orthorhombic perovskite structure)", "metal_structure": "bcc", "model": "A clean film on a clean face, at 0 K. It is strained to a common cell with at least six of its atoms to a layer, and never to a smaller one or a multiple of that, even where the two lattices match, so it usually meets the face at many different sites. The work of adhesion is the work to part them, or twice the metal's surface energy if that is less. The contact angle follows from it by the Young–Dupré equation.", "method": "r²SCAN+rVV10 with PAW at 450 eV, in the DFT code. The learned potential PET-MAD searched for the face's reconstruction and the film's placing, and DFT relaxed the lowest that it found, with the ceramic's lower half held and the film's outer layers rigid. There is no dipole correction. Each material's crystal and surface energy, and an insulator's band edges, were calculated once beforehand, and aren't among this design's timed runs.", "check_against_measurements": {"summary": "The work of adhesion was compared with published wetting, mostly read at second hand (Harding 1970, Ogino 1973, Li 1992, Gladkikh 2015, and others). Nearly all is of liquid drops, whose works were divided by 0.78, the median ratio of the liquids' measured tensions to the calculated surface energies. On 46 pairs, changes were 0.73 J/m² off, against 0.84 for predicting none, but changes of substrate alone were no better than predicting none, and Fe, Co and Ni on silica came out about 1 J/m² too low. So the least change is supported only for a change of metal. A single contact angle, fitted to all pairs, does better, at 0.60. Pairs that reacted in the laboratory were left out, though some are allowed here, such as Ti on MgO. The angle was not scored, and the height and the barrier are unchecked. Three pairs that were found later, on Y₂O₃ and BaTiO₃, were missed by 0.4 to 0.6 J/m², and leave those figures nearly as they are. Only 16 of the listed crystals were compared, so the rest are unchecked, as are films of Sb, Bi and compounds.", "properties": {"work of adhesion": {"bar": "missed, with an error in a change of 0.73 J/m² where at most 0.45 was allowed, and 73% of signs right where 80% were needed", "least_change_taken_as_resolved": "0.8 J/m²"}}, "failed": {"a work of adhesion's change between two substrates": "an error in a change of 0.68 J/m², against a bar of 0.45 and 0.60 for predicting no change"}}, "warnings": ["This face's ending names its highest atoms, or an ionic crystal's highest cation, which needn't make up its whole outer plane."], "caution": "Some of these results are doubtful; see the notes after them.", "work_of_adhesion_J_per_m2": 0.53, "work_to_part_J_per_m2": 0.55, "work_to_part_before_sides_relax_J_per_m2": 0.7, "work_to_part_by_PET_MAD_J_per_m2": 0.42, "given_back_as_sides_relax_J_per_m2": {"film": 0.13, "ceramic": 0.01}, "contact_angle_degrees": 0, "metal_surface_energy_J_per_m2": 0.26, "ceramic_surface_energy_mean_of_both_faces_J_per_m2": 1.52, "first_layer_above_highest_ceramic_atom_angstrom": 2.7, "first_layer_to_nearest_ceramic_atom": {"Na–Sr": {"least_angstrom": 3.51, "mean_angstrom": 3.74, "film_atoms": 8, "film_atoms_near_the_least": 6, "near_means_within_angstrom": 0.35}, "Na–O": {"least_angstrom": 2.27, "mean_angstrom": 2.95, "film_atoms": 8, "film_atoms_near_the_least": 6, "near_means_within_angstrom": 0.35}, "Na–Hf": {"least_angstrom": 4.26, "mean_angstrom": 4.86, "film_atoms": 8, "film_atoms_near_the_least": 6, "near_means_within_angstrom": 0.35}}, "in_the_top_angstrom_of_a_cell_of_the_bare_face": "2 O and 2 Sr", "area_angstrom2": 99.8, "film_principal_strains": [0.0252, -0.0288], "angle_as_laid_between_film_shortest_in_plane_bond_and_face_shortest_repeat_degrees": 36.7, "k_mesh": [5, 2, 1], "electron_barrier_with_HSE06_edges_eV": 1.86, "ceramic_HSE06_gap_on_its_mesh_eV": 5.88, "barrier_range_over_the_middle_atoms_eV": 0.56, "barrier_definition": "The bulk's HSE06 conduction edge, lined up on the electrostatic potential at the slab's middle atoms, less the slab's r²SCAN+rVV10 Fermi level. The range is the span of those atoms' line-ups. That span is between single sites of a thin, relaxed slab, and isn't the mean's error. In 173 test designs the innermost atoms alone moved the mean by at most about 0.25 eV.", "bulk_HSE06_and_r2SCAN_edges_seconds_on_16_CPUs": 79, "crystals": ["SrHfO₃ is indexed in Pnma, with a = 5.781 Å, b = 8.139 Å, c = 5.754 Å, as DFT relaxed it. It started from the Materials Project's entry mp-3378, which PET-MAD relaxed first."], "structure_relaxed_by_PET_MAD": {"cell_angstrom": [[0.0, 5.781, 0.0], [-17.261, 0.0, 0.0], [0.0, 0.0, 29.027]], "elements": ["Sr", "Sr", "Sr", "Sr", "Sr", "Sr", "O", "O", "O", "O", "O", "O", "O", "O", "O", "O", "O", "O", "Hf", "Hf", "Hf", "Hf", "Hf", "Hf", "O", "O", "O", "O", "O", "O", "Sr", "Sr", "Sr", "Sr", "Sr", "Sr", "O", "O", "O", "O", "O", "O", "O", "O", "O", "O", "O", "O", "Hf", "Hf", "Hf", "Hf", "Hf", "Hf", "O", "O", "O", "O", "O", "O", "Na", "Na", "Na", "Na", "Na", "Na", "Na", "Na", "Na", "Na", "Na", "Na", "Na", "Na", "Na", "Na", "Na", "Na", "Na", "Na", "Na", "Na", "Na", "Na", "Na", "Na", "Na", "Na", "Na", "Na", "Na", "Na"], "positions_angstrom": [[-11.549, 0.178, 11.644], [-5.83, 0.175, 11.641], [-0.098, 0.177, 11.678], [-8.56, 3.065, 11.642], [-2.841, 3.071, 11.648], [-14.291, 3.067, 11.676], [-6.096, 2.766, 11.838], [-0.4, 2.759, 11.827], [-11.812, 2.768, 11.843], [-8.292, 5.658, 11.838], [-2.576, 5.659, 11.844], [-13.988, 5.649, 11.827], [-9.853, 1.65, 10.059], [-4.11, 1.651, 10.06], [-15.614, 1.649, 10.091], [-10.278, 4.54, 10.057], [-4.538, 4.542, 10.058], [-16.036, 4.538, 10.089], [-8.643, 0.006, 9.801], [-2.889, 0.008, 9.805], [-14.398, 0.006, 9.816], [-11.502, 2.897, 9.803], [-5.747, 2.896, 9.8], [-17.255, 2.895, 9.816], [-6.977, 1.219, 9.547], [-1.225, 1.215, 9.548], [-12.729, 1.224, 9.548], [-7.412, 4.111, 9.551], [-1.661, 4.114, 9.552], [-13.162, 4.109, 9.55], [-8.598, 2.738, 7.725], [-2.844, 2.738, 7.725], [-14.352, 2.738, 7.725], [-5.786, 5.629, 7.725], [-0.032, 5.629, 7.725], [-11.54, 5.629, 7.725], [-9.036, 0.087, 7.725], [-3.282, 0.087, 7.725], [-14.79, 0.087, 7.725], [-11.102, 2.977, 7.725], [-5.348, 2.977, 7.725], [-16.856, 2.977, 7.725], [-7.269, 4.258, 6.043], [-1.515, 4.258, 6.043], [-13.023, 4.258, 6.043], [-7.115, 1.368, 6.042], [-1.362, 1.368, 6.042], [-12.869, 1.368, 6.042], [-11.451, 2.867, 5.801], [-5.697, 2.867, 5.801], [-17.205, 2.867, 5.801], [-8.687, 5.758, 5.801], [-2.933, 5.758, 5.801], [-14.44, 5.758, 5.801], [-10.18, 4.439, 5.5], [-4.426, 4.439, 5.5], [-15.933, 4.439, 5.5], [-9.958, 1.549, 5.503], [-4.205, 1.549, 5.503], [-15.712, 1.549, 5.503], [-3.0, 0.068, 14.138], [-5.871, 2.96, 14.14], [-8.531, 0.068, 14.14], [-11.395, 2.959, 14.137], [-14.146, 0.072, 14.071], [-14.566, 2.963, 15.758], [-17.091, 0.084, 15.745], [-0.246, 2.972, 14.071], [-2.139, 0.092, 17.921], [-3.674, 2.975, 16.913], [-6.038, 0.078, 17.143], [-8.385, 2.969, 17.14], [-10.77, 0.083, 16.895], [-12.286, 2.978, 17.928], [-14.562, 0.084, 17.9], [-17.138, 2.98, 17.887], [-3.983, 0.119, 20.55], [-6.141, 3.01, 20.55], [-8.298, 0.119, 20.55], [-10.456, 3.01, 20.55], [-12.614, 0.119, 20.55], [-14.771, 3.01, 20.55], [-16.929, 0.119, 20.55], [-1.825, 3.01, 20.55], [-1.825, 0.119, 23.527], [-3.983, 3.01, 23.527], [-6.141, 0.119, 23.527], [-8.298, 3.01, 23.527], [-10.456, 0.119, 23.527], [-12.614, 3.01, 23.527], [-14.771, 0.119, 23.527], [-16.929, 3.01, 23.527]]}, "structure_relaxed_by_DFT": {"cell_angstrom": [[0.0, 5.781, 0.0], [-17.261, 0.0, 0.0], [0.0, 0.0, 29.027]], "elements": ["Sr", "Sr", "Sr", "Sr", "Sr", "Sr", "O", "O", "O", "O", "O", "O", "O", "O", "O", "O", "O", "O", "Hf", "Hf", "Hf", "Hf", "Hf", "Hf", "O", "O", "O", "O", "O", "O", "Sr", "Sr", "Sr", "Sr", "Sr", "Sr", "O", "O", "O", "O", "O", "O", "O", "O", "O", "O", "O", "O", "Hf", "Hf", "Hf", "Hf", "Hf", "Hf", "O", "O", "O", "O", "O", "O", "Na", "Na", "Na", "Na", "Na", "Na", "Na", "Na", "Na", "Na", "Na", "Na", "Na", "Na", "Na", "Na", "Na", "Na", "Na", "Na", "Na", "Na", "Na", "Na", "Na", "Na", "Na", "Na", "Na", "Na", "Na", "Na"], "positions_angstrom": [[-11.537, 0.188, 11.656], [-5.824, 0.181, 11.654], [-0.095, 0.182, 11.686], [-8.562, 3.072, 11.654], [-2.848, 3.079, 11.657], [-14.288, 3.073, 11.686], [-6.093, 2.779, 11.822], [-0.413, 2.769, 11.808], [-11.802, 2.783, 11.829], [-8.292, 5.67, 11.822], [-2.581, 5.673, 11.83], [-13.974, 5.659, 11.81], [-9.835, 1.678, 10.034], [-4.095, 1.678, 10.033], [-15.601, 1.671, 10.076], [-10.29, 4.568, 10.032], [-4.549, 4.568, 10.034], [-16.045, 4.561, 10.075], [-8.636, 0.015, 9.806], [-2.884, 0.017, 9.81], [-14.389, 0.014, 9.824], [-11.5, 2.908, 9.809], [-5.748, 2.906, 9.806], [-17.258, 2.904, 9.823], [-6.971, 1.227, 9.536], [-1.223, 1.226, 9.529], [-12.726, 1.235, 9.536], [-7.413, 4.118, 9.537], [-1.659, 4.125, 9.536], [-13.161, 4.117, 9.53], [-8.598, 2.738, 7.725], [-2.844, 2.738, 7.725], [-14.352, 2.738, 7.725], [-5.786, 5.629, 7.725], [-0.032, 5.629, 7.725], [-11.54, 5.629, 7.725], [-9.036, 0.087, 7.725], [-3.282, 0.087, 7.725], [-14.79, 0.087, 7.725], [-11.102, 2.977, 7.725], [-5.348, 2.977, 7.725], [-16.856, 2.977, 7.725], [-7.269, 4.258, 6.043], [-1.515, 4.258, 6.043], [-13.023, 4.258, 6.043], [-7.115, 1.368, 6.042], [-1.362, 1.368, 6.042], [-12.869, 1.368, 6.042], [-11.451, 2.867, 5.801], [-5.697, 2.867, 5.801], [-17.205, 2.867, 5.801], [-8.687, 5.758, 5.801], [-2.933, 5.758, 5.801], [-14.44, 5.758, 5.801], [-10.18, 4.439, 5.5], [-4.426, 4.439, 5.5], [-15.933, 4.439, 5.5], [-9.958, 1.549, 5.503], [-4.205, 1.549, 5.503], [-15.712, 1.549, 5.503], [-2.979, 0.06, 14.155], [-5.889, 2.947, 14.138], [-8.506, 0.057, 14.137], [-11.414, 2.95, 14.155], [-14.072, 0.063, 14.075], [-14.638, 2.953, 15.751], [-17.028, 0.064, 15.746], [-0.303, 2.957, 14.067], [-2.102, 0.089, 17.925], [-3.588, 2.974, 16.796], [-5.986, 0.075, 17.028], [-8.434, 2.965, 17.023], [-10.85, 0.081, 16.769], [-12.319, 2.978, 17.926], [-14.551, 0.081, 17.906], [-17.14, 2.973, 17.899], [-3.982, 0.118, 20.555], [-6.139, 3.008, 20.555], [-8.297, 0.118, 20.555], [-10.454, 3.008, 20.555], [-12.612, 0.118, 20.555], [-14.77, 3.008, 20.555], [-16.927, 0.118, 20.555], [-1.824, 3.008, 20.555], [-1.824, 0.118, 23.531], [-3.982, 3.008, 23.531], [-6.139, 0.118, 23.531], [-8.297, 3.008, 23.531], [-10.454, 0.118, 23.531], [-12.612, 3.008, 23.531], [-14.77, 0.118, 23.531], [-16.927, 3.008, 23.531]]}, "work_of_adhesion_is_capped": "The calculated work to part is larger than the metal's own work of cohesion, so the work of adhesion is the latter. The work to part is the interface's, and a margin of under about 0.1 J/m² doesn't settle which would break first.", "notes_on_the_results": {"warnings": ["The first layer's atoms have moved sideways against one another by 0.9 Å in rms, so that layer has turned or rearranged under the rest of the film, and the results are for that structure. In PET-MAD this placing takes 0.42 J/m² to part, against a median of 0.36 for all 16."]}, "run_times": ["search of a film's placings with PET-MAD (92 atoms): 86 s on 16 vCPUs (AMD EPYC).", "r²SCAN+rVV10 relaxation of a slab, 5 runs (32 to 92 atoms): 20 to 202 s each on 16 vCPUs (AMD EPYC, Intel Xeon).", "r²SCAN+rVV10 levels of a slab (92 atoms): 154 s on 16 vCPUs (Intel Xeon)."]}